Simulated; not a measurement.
{"series": "Permittivity and gap: rutile TiO₂ with n times 1 Y for Ti and 1 P for Ti, in the lowest arrangement found, stress-free", "what_changes": "the share", "about": "These values are gathered from the members' own records, and the series may have further members that aren't given here. A pair of members is compared in the methods that have both. The methods disagree on it if two put it in opposite orders, each by more than any stated margin, and it's otherwise too close to tell if one is within that margin. Signs are counted likewise. A percentage is null where the mean size is within the margin. Agreement between methods doesn't show that they're right.", "quantities": [{"quantity": "1000 over the mean static permittivity", "methods_and_checks": [{"for": ["n = 0"], "about": "DFT in VASP at 0 K, in small ordered cells, from structures that the learned potential PET-MAD proposed. Each functional has its own relaxations. A ferroelectric cell's permittivity is that of one frozen domain. So a dopant or strain that makes it more polar can lower it here, and yet raise it at room temperature, by bringing the Curie point nearer. No such permittivity has a check against measurements. Of the checks against measurements that bear on such cells, r²SCAN+rVV10 passed 1 and missed 2, as the members' records say. Undoped rutile TiO₂ is much too soft here. Its permittivity in r²SCAN+rVV10 is about 270 along a and 440 along c, against a measured 90 and 167 at room temperature, and 115 and 251 at 4 K (Samara and Peercy). So it probably turns polar too readily with strain or dopants. In PBEsol even the stress-free crystal distorts, by its vibration at (½, ½, ¼), which the real one doesn't."}, {"for": ["n = 1 in 16 formula units, Ti₁₄YPO₃₂", "n = 1 in 8 formula units, Ti₆YPO₁₆"], "about": "DFT in VASP at 0 K, in small ordered cells, from structures that the learned potential PET-MAD proposed. Each functional has its own relaxations. A ferroelectric cell's permittivity is that of one frozen domain. So a dopant or strain that makes it more polar can lower it here, and yet raise it at room temperature, by bringing the Curie point nearer. No such permittivity has a check against measurements. Of the checks against measurements that bear on such cells, r²SCAN+rVV10 passed 1 and missed 3, as the members' records say. It missed the check of changes with doping and alloying. A doped cell is one arrangement in one shape of cell, either of which can decide the sign of a change. Undoped rutile TiO₂ is much too soft here. Its permittivity in r²SCAN+rVV10 is about 270 along a and 440 along c, against a measured 90 and 167 at room temperature, and 115 and 251 at 4 K (Samara and Peercy). So it probably turns polar too readily with strain or dopants. In PBEsol even the stress-free crystal distorts, by its vibration at (½, ½, ¼), which the real one doesn't."}], "members": [{"member": "n = 0", "note": "Its own record lists a doubt.", "r²SCAN+rVV10": 3.1, "PBEsol": 2.1, "LDA": 4.1}, {"member": "n = 1 in 16 formula units, Ti₁₄YPO₃₂", "note": "By formal charges, its ions' shifts give a polarisation in µC/cm² of 10.6 in r²SCAN+rVV10, 12.2 in PBEsol and 6.7 in the LDA. The rutile cell ends in another form in the LDA than in r²SCAN+rVV10 and PBEsol, so their values are for different structures, in which some distances differ by about 3.2 Å or more, even at one volume. Its own record lists a doubt.", "r²SCAN+rVV10": 6.5, "PBEsol": 4.9, "LDA": 4.2}, {"member": "n = 1 in 8 formula units, Ti₆YPO₁₆", "note": "As the cell repeats, its added Y and P atoms form endless rows of sites under 4.7 Å apart. By formal charges, its ions' shifts give a polarisation in µC/cm² of 32.8 in r²SCAN+rVV10, 33.1 in PBEsol and 33.2 in the LDA. Its own record lists a doubt.", "r²SCAN+rVV10": 22.3, "PBEsol": 21.3, "LDA": 22.9}], "agreement": {"margin": 0.4, "all methods": {"on_each_member's_sign": {"agree": 3, "disagree": 0}, "on_each_pair's_order": {"agree": 2, "disagree": 0, "too_close_to_tell": 1}}, "PBEsol against r²SCAN+rVV10": {"on_each_member's_sign": {"agree": 3, "disagree": 0}, "on_each_pair's_order": {"agree": 3, "disagree": 0}, "mean_difference": -1.2, "mean_absolute_difference_as_percent_of_the_mean_size": 11.3, "mean_absolute_difference_in_changes_between_members_as_percent_of_their_mean_size": 3.1}, "LDA against r²SCAN+rVV10": {"on_each_member's_sign": {"agree": 3, "disagree": 0}, "on_each_pair's_order": {"agree": 2, "disagree": 0, "too_close_to_tell": 1}, "mean_difference": -0.233, "mean_absolute_difference_as_percent_of_the_mean_size": 12.2, "mean_absolute_difference_in_changes_between_members_as_percent_of_their_mean_size": 17.2}}}, {"quantity": "the permittivity between fields of ±1 MV/cm along the most polarisable axis", "methods_and_checks": [{"for": ["n = 0"], "about": "DFT in VASP at 0 K, in small ordered cells, from structures that the learned potential PET-MAD proposed. Each functional has its own relaxations. Of the checks against measurements that bear on such cells, r²SCAN+rVV10 passed none and missed 1, as the members' records say."}, {"for": ["n = 1 in 16 formula units, Ti₁₄YPO₃₂", "n = 1 in 8 formula units, Ti₆YPO₁₆"], "about": "DFT in VASP at 0 K, in small ordered cells, from structures that the learned potential PET-MAD proposed. Each functional has its own relaxations. Of the checks against measurements that bear on such cells, r²SCAN+rVV10 passed none and missed 1, as the members' records say. A doped cell is one arrangement in one shape of cell, either of which can decide the sign of a change."}], "members": [{"member": "n = 0", "note": "Its own record lists a doubt.", "r²SCAN+rVV10": 304.0, "PBEsol": 415.0, "LDA": 272.0}, {"member": "n = 1 in 16 formula units, Ti₁₄YPO₃₂", "note": "The rutile cell ends in another form in the LDA than in r²SCAN+rVV10 and PBEsol, so their values are for different structures, in which some distances differ by about 3.2 Å or more, even at one volume. Its own record lists a doubt.", "r²SCAN+rVV10": 140.0, "PBEsol": 165.0, "LDA": 232.0}, {"member": "n = 1 in 8 formula units, Ti₆YPO₁₆", "note": "As the cell repeats, its added Y and P atoms form endless rows of sites under 4.7 Å apart. Its own record lists a doubt.", "r²SCAN+rVV10": 50.2, "PBEsol": 52.2, "LDA": 49.3}], "agreement": {"margin": 8.2, "all methods": {"on_each_member's_sign": {"agree": 3, "disagree": 0}, "on_each_pair's_order": {"agree": 3, "disagree": 0}}, "PBEsol against r²SCAN+rVV10": {"on_each_member's_sign": {"agree": 3, "disagree": 0}, "on_each_pair's_order": {"agree": 3, "disagree": 0}, "mean_difference": 46.0, "mean_absolute_difference_as_percent_of_the_mean_size": 27.9, "mean_absolute_difference_in_changes_between_members_as_percent_of_their_mean_size": 42.9}, "LDA against r²SCAN+rVV10": {"on_each_member's_sign": {"agree": 3, "disagree": 0}, "on_each_pair's_order": {"agree": 3, "disagree": 0}, "mean_difference": 19.7, "mean_absolute_difference_as_percent_of_the_mean_size": 25.3, "mean_absolute_difference_in_changes_between_members_as_percent_of_their_mean_size": 48.9}}}, {"quantity": "the gap, in eV", "methods_and_checks": [{"for": ["n = 0"], "about": "DFT in VASP at 0 K, in small ordered cells, from structures that the learned potential PET-MAD proposed. Each functional has its own relaxations, but for the hybrids and any G₀W₀, which are on the r²SCAN+rVV10 structures. Of the checks against measurements that bear on such cells, HSE06 passed 1 and missed none, as the members' records say."}, {"for": ["n = 1 in 16 formula units, Ti₁₄YPO₃₂", "n = 1 in 8 formula units, Ti₆YPO₁₆"], "about": "DFT in VASP at 0 K, in small ordered cells, from structures that the learned potential PET-MAD proposed. Each functional has its own relaxations, but for the hybrids and any G₀W₀, which are on the r²SCAN+rVV10 structures. Of the checks against measurements that bear on such cells, HSE06 passed 1 and missed none, as the members' records say. A doped cell is one arrangement in one shape of cell, either of which can decide the sign of a change."}], "members": [{"member": "n = 0", "note": "Its own record lists a doubt.", "r²SCAN+rVV10": 2.21, "PBEsol": 1.87, "LDA": 1.84, "HSE06": 3.4, "dielectric-dependent hybrid": 3.0, "G₀W₀": 3.56}, {"member": "n = 1 in 16 formula units, Ti₁₄YPO₃₂", "note": "The rutile cell ends in another form in the LDA than in r²SCAN+rVV10 and PBEsol, so their values are for different structures, in which some distances differ by about 3.2 Å or more, even at one volume. Its own record lists a doubt.", "r²SCAN+rVV10": 2.41, "PBEsol": 2.07, "LDA": 1.77, "HSE06": 3.6, "dielectric-dependent hybrid": 3.4}, {"member": "n = 1 in 8 formula units, Ti₆YPO₁₆", "note": "As the cell repeats, its added Y and P atoms form endless rows of sites under 4.7 Å apart. Its own record lists a doubt.", "r²SCAN+rVV10": 2.71, "PBEsol": 2.35, "LDA": 2.29, "HSE06": 3.92, "dielectric-dependent hybrid": 3.91}], "agreement": {"margin": 0.02, "all methods": {"on_each_member's_sign": {"agree": 3, "disagree": 0}, "on_each_pair's_order": {"agree": 2, "disagree": 1}}, "PBEsol against r²SCAN+rVV10": {"on_each_member's_sign": {"agree": 3, "disagree": 0}, "on_each_pair's_order": {"agree": 3, "disagree": 0}, "mean_difference": -0.347, "mean_absolute_difference_as_percent_of_the_mean_size": 14.2, "mean_absolute_difference_in_changes_between_members_as_percent_of_their_mean_size": 4.0}, "LDA against r²SCAN+rVV10": {"on_each_member's_sign": {"agree": 3, "disagree": 0}, "on_each_pair's_order": {"agree": 2, "disagree": 1}, "mean_difference": -0.477, "mean_absolute_difference_as_percent_of_the_mean_size": 19.5, "mean_absolute_difference_in_changes_between_members_as_percent_of_their_mean_size": 54.0}, "HSE06 against r²SCAN+rVV10": {"on_each_member's_sign": {"agree": 3, "disagree": 0}, "on_each_pair's_order": {"agree": 3, "disagree": 0}, "mean_difference": 1.2, "mean_absolute_difference_as_percent_of_the_mean_size": 49.0, "mean_absolute_difference_in_changes_between_members_as_percent_of_their_mean_size": 4.0}, "dielectric-dependent hybrid against r²SCAN+rVV10": {"on_each_member's_sign": {"agree": 3, "disagree": 0}, "on_each_pair's_order": {"agree": 3, "disagree": 0}, "mean_difference": 0.993, "mean_absolute_difference_as_percent_of_the_mean_size": 40.7, "mean_absolute_difference_in_changes_between_members_as_percent_of_their_mean_size": 82.0}}}]}